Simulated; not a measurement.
{"formula": "Bi5V2O12", "space_group": "C2", "property": "band gap", "method": {"name": "HSE06, without phonons or spin–orbit coupling, but for the values that name the coupling", "program": "dft", "known_error": "In our tests on seven magnetic oxides of Ti or V, HSE06's gap was 0.9 to 2.2 eV wider than the measured one."}, "notes": ["Whether the gap is direct is judged in the zone of the magnetic cell, which is twice as large as the crystal's primitive cell and folds its bands.", "Excitations within a partly filled d shell can absorb light far below this gap.", "That is with the moments along c, and is only an estimate, since a magnet's band edges may be other states in the two methods.", "The remaining notes are on the crystal's structure and ground state.", "r²SCAN+U can choose the wrong magnetic order, or give one to a crystal that really has none.", "A U can give moments to a compound with one d electron that really has none, as it does the metal SrVO₃, and VO₂, whose ions really pair.", "With a U, an order of the d orbitals can distort a crystal far more than it really does."], "values": {"band_gap_eV": 2.57, "gap_type": "indirect, but nearly direct", "least_direct_gap_eV": 2.59, "band_gap_with_spin_orbit_eV": 2.49, "sizes_of_the_largest_moments_within_atomic_spheres_μB": {"V": 0.78}}, "structure": {"cell": {"a": 12.528, "b": 6.049, "c": 7.433, "beta": 107.08}, "sites": [["Bi", "2a", 0, 0, 0], ["Bi", "4c", 0.1852, 0.4963, 0.857], ["Bi", "4c", 0.1881, 0.4968, 0.3297], ["V", "2b", 0, 0.2028, 0.5], ["V", "2b", 0, 0.7365, 0.5], ["O", "4c", 0.0004, 0.0117, 0.6773], ["O", "4c", 0.0015, 0.4977, 0.3229], ["O", "4c", 0.1473, 0.2594, 0.0757], ["O", "4c", 0.1497, 0.2612, 0.5745], ["O", "4c", 0.1512, 0.7447, 0.0754], ["O", "4c", 0.1517, 0.7479, 0.5777]], "relaxed_in": "r²SCAN+U (U = 1 eV on V)", "starting_structure": "a calculated one from the Alexandria database"}, "ground_state": {"method": "r²SCAN+U", "program": "dft", "energy_above_hull_meV_per_atom": 79, "band_gap_eV": 1.46, "band_gap_with_spin_orbit_eV": 1.38, "magnetic_order": "antiferromagnetic"}, "notes_on_the_results": {"notes": ["The gap with spin–orbit coupling is HSE06's, less the 0.08 eV that the coupling takes from the gap in r²SCAN+U on this structure.", "The remaining notes are on the crystal's structure and ground state.", "The crystal's relaxation began in space group C2/m with 19 atoms in the primitive cell, and didn't keep that symmetry."]}, "run_times": {"this_property": ["HSE06 single point with band energies (38 atoms, 24 k-points, bands at 1 k-point, spin-polarised): 9.4 min on 32 vCPUs (AMD EPYC)."]}}